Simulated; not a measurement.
{"formula": "RbV(HPO3)2", "space_group": "Cmc2_1", "property": "lattice thermal conductivity", "of": {"temperature_K": 600}, "method": {"name": "the phonons' Boltzmann equation with three-phonon, four-phonon and isotope scattering but none by spins, and wave-like tunnelling between branches, on forces from r²SCAN+U", "program": "The DFT code, phono3py 4.13 and FourPhonon 1.3, with our own scripts for the force constants", "known_error": "In our tests near 300 K, some in PBEsol, crystals that were too anharmonic for this method or had imaginary modes came out at 0.3 to 4 times the measured value."}, "notes": ["The crystal is taken as perfectly ordered, and any mixing of its elements on one kind of site, as in a solid solution, would usually lower the conductivity, and greatly if their masses differ widely.", "The forces are those of the ferromagnetic state that was calculated, at 0 K. Heat that the spins carry is left out, and so is their scattering of phonons. That scattering would lower the lattice's part, above all where the spins are disordered. In our test at 300 K, MnF₂, MnO and MnTe, and NiO and Fe₂O₃ with a U, came out at 0.7 to 1.4 times their measured conductivities, but Cr₂O₃ at 3.4 times.", "An element's sites are numbered in the order in which the structure lists them.", "Wavevectors q are in the reciprocal axes of the conventional cell.", "The remaining notes are on the crystal's structure and ground state.", "In our tests on oxides, the gap in r²SCAN with a U missed measured ones by 0.5 eV on average, and was about as often too wide as too narrow.", "r²SCAN+U can choose the wrong magnetic order, or give one to a crystal that really has none.", "With a U, an order of the d orbitals can distort a crystal far more than it really does."], "caution": "Some of these results are doubtful; see the notes after them.", "values": {"conductivity_W_per_m_K": null}, "structure": {"cell": {"a": 5.333, "b": 9.34, "c": 12.702}, "sites": [["Rb", "4a", 0, 0.1642, 0], ["V", "4a", 0, 0.1682, 0.2944], ["H", "4a", 0, 0.1671, 0.5598], ["H", "4a", 0, 0.498, 0.7391], ["P", "4a", 0, 0.1661, 0.6702], ["P", "4a", 0, 0.4977, 0.8486], ["O", "4a", 0, 0.0095, 0.7011], ["O", "4a", 0, 0.3476, 0.3879], ["O", "8b", 0.2354, 0.4177, 0.8868], ["O", "8b", 0.2377, 0.2461, 0.7015]], "relaxed_in": "r²SCAN+U (U = 1 eV on V)", "starting_structure": "a calculated one from the Materials Cloud three-dimensional crystals database, as copied in the data set Massive Atomic Diversity"}, "ground_state": {"method": "r²SCAN+U", "program": "dft", "energy_above_hull_meV_per_atom": 0, "magnetic_order": "ferromagnetic", "kind_of_order_is_decided_in_this_method": false}, "notes_on_the_results": {"notes": ["Those differ slightly, which adds to the error of any difference between the runs, and can by itself fail a check.", "The conductivity isn't settled, since at 600 K the calculated widths of its phonons are on average 8.9% of their frequencies, and we trust this perturbation theory only up to 8%. Without four-phonon scattering, whose calculated rates are unsure once they are so high, the mean width would be 5.0%. The fitted force constants give no imaginary phonon.", "The solution itself came to 1.41 W/(m K), as a mean over directions. That and the figures below may be far off, and count as no values. In our tests, crystals that were too anharmonic mostly came out at 0.4 to 0.9 times their measured conductivities, but CuI at 4 times. The force constants were fitted to the forces in 70 randomly displaced supercells, with Born charges found by perturbation theory with PBEsol+U, on the crystal as relaxed in that, with a U of 2.4 eV on V.", "By direction, the solution came to 1.66 W/(m K) along a, 1.65 along b and 0.92 along c.", "The heat capacity is 2.54 MJ/(m³ K). In displacements as large as classical thermal motion's, the cubic forces are 22% of the harmonic ones. The strongest bonds set that figure, which says little of a loosely held atom. Over all the modes, most of which carry little heat, the phonons' widths are on average 8.9% of their frequencies, and would be 5.0% without four-phonon scattering. Four-phonon collisions make 31% of the scattering of those that carry the heat.", "Half of the heat is carried by phonons below 63 cm⁻¹, and nine tenths below 240, in a spectrum that reaches 2561 and whose widest gap runs from 1205 to 2476. Half is carried by free paths of over 3.1 nm, in modes that hold 1.5% of the heat capacity. Half is carried by phonons that are faster than 2.7 km/s, and half by those that live longer than 1.5 ps. These medians follow whichever modes still carry the heat, so more scattering can raise them.", "By frequency, in steps of 50 cm⁻¹ from zero, the shares of the heat are 33, 27, 20, 7, 3, 2, 1, 2 and 0%, with 5% above 450. By branch, counted from the lowest at each wavevector, the first 6 carry 13, 18, 9, 4, 11 and 2%, and the other 66 together 43%.", "These are the 8 modes with the largest shares of the heat on this mesh of 270 wavevectors, each with its number of equivalent wavevectors, its frequency, speed and lifetime, and their joint share: branch 5 at q = (1/9, 0, 1/3), ×4, 55 cm⁻¹, 4.6 km/s, 3.6 ps, 3.4%; branch 5 at q = (0, 1/5, 1/3), ×4, 52 cm⁻¹, 4.8 km/s, 3.0 ps, 3.1%; branch 3 at q = (0, 1/5, 0), ×2, 47 cm⁻¹, 5.8 km/s, 3.8 ps, 2.7%; branch 2 at q = (1/9, 0, 0), ×2, 26 cm⁻¹, 3.6 km/s, 9.1 ps, 2.5%; branch 2 at q = (0, 1/5, 0), ×2, 25 cm⁻¹, 3.4 km/s, 9.6 ps, 2.4%; branch 2 at q = (0, 1/5, 1/3), ×4, 32 cm⁻¹, 3.0 km/s, 5.4 ps, 2.1%; branch 2 at q = (1/9, 1/5, 0), ×4, 36 cm⁻¹, 3.4 km/s, 4.7 ps, 2.1%; branch 2 at q = (1/9, 1/5, 1/3), ×8, 41 cm⁻¹, 3.0 km/s, 2.9 ps, 1.9%. The modes nearest Γ also stand for the longer waves that the mesh misses, so their shares, and those of the lowest frequencies, depend on the mesh. The four-phonon rates are sampled at random, so the lifetime and share of a mode that is scattered mostly that way can be far off.", "It would be 34% higher without four-phonon scattering, the same with one isotope of each element, and 1% lower by relaxation times, which treat every collision as resisting the flow. Tunnelling between modes gives 45% of it, or 0.63 W/(m K), which is left out of the shares of the heat above. Our own correction for the longest sound waves, which phono3py's mesh samples poorly, gives 7% of the conductivity. In grains of 100 nm, whose walls scatter every phonon, it is 1.35 W/(m K), or 96% as much. That includes 0.63 W/(m K) of tunnelling, which was calculated again with the walls' scattering added to the modes' widths. Of the heat in those grains, tunnelling aside, half is carried below 67 cm⁻¹ and nine tenths below 280, and the lowest three branches carry 37%. With tunnelling, the conductivity within such a grain is 1.59 W/(m K) along a, 1.57 along b and 0.88 along c. Tunnelling isn't calculated again for the mean values without four-phonon scattering and with one isotope of each element, but is held at 0.63 W/(m K).", "By the fitted force constants, the lowest optical mode at Γ is 43 cm⁻¹, moving the atoms mostly along b, with 35% of its kinetic energy on O (15% on O3), 22% on P (13% on P2), 22% on Rb and 20% on V; and the lowest mode of the waves that double the cell, at q = (0, 0, 1/2), is 27 cm⁻¹, moving the atoms mostly along b, with 33% of its kinetic energy on O (12% on O3 and 10% on O4), 28% on Rb, 21% on P (11% on P2) and 18% on V. Under 40 cm⁻¹ the fit can be off by tens of cm⁻¹, and can hide a weak instability. A mode can be low because its atoms are heavy, so these shares needn't show which atom is held most loosely.", "At 600 K its phonons are strongly damped. Heat then also shifts their frequencies, which is left out, and can change the value by a third or more. Hydrogen's zero-point motion is large, and its effect on the force constants is left out. In our test, r²SCAN gave LiH 1.5 times its measured conductivity, and NaH 3 times a pressed pellet's.", "A separate calculation of its harmonic spectrum, by frozen waves, found no imaginary mode at its own wavevectors.", "The remaining notes are on the crystal's structure and ground state.", "The crystal's relaxation began in space group P6_3mc with 24 atoms in the primitive cell, and didn't keep that symmetry.", "The magnetic order is undecided, since the lowest states are too close to rank with confidence.", "The gap depends on the order: in r²SCAN+U and on the same k-points, another state, with opposed spins and no net moment, has a gap that is 0.32 eV wider."]}, "run_times": {"this_property": ["Drawing of randomly displaced supercells: 3 s on 4 vCPUs (AMD EPYC).", "r²SCAN+U single point, 71 runs (spin-polarised): from 39 s (72 atoms, 2×2×2 k-mesh) to 9.0 min (120 atoms, 12 k-points) on 16 vCPUs, summing to 3.4 h.", "r²SCAN+U single point, with its SCF unconverged (96 atoms, 2×2×2 k-mesh, spin-polarised): 10 min on 16 vCPUs (AMD EPYC).", "r²SCAN+U single point (96 atoms, 2×2×2 k-mesh, spin-polarised): 18 min on 32 vCPUs (AMD EPYC).", "r²SCAN+U single point, 2 runs (spin-polarised): 21 min (120 atoms, 3 k-points) and 24 min (72 atoms, 12 k-points) on 16 vCPUs (AMD EPYC).", "PBEsol+U single point, 4 runs (24 atoms, spin-polarised): from 11 s (16 k-points, light settings) to 23 s (30 k-points) on 4 vCPUs (AMD EPYC), summing to 66 s.", "PBEsol+U search for the lowest filling of the orbitals, 2 runs (24 atoms, 12 k-points, spin-polarised, light settings): 12 s to 1.7 min each on 4 vCPUs (AMD EPYC).", "PBEsol+U relaxation, 2 runs (24 atoms, spin-polarised): 21 s (147 k-points, 2 steps) and 26 s (30 k-points, 10 steps) on 16 vCPUs (AMD EPYC).", "PBEsol+U single point with band energies, 2 runs (24 atoms, 147 k-points, spin-polarised): 21 s (bands at 8 k-points) and 31 s (bands at 59 k-points) on 16 vCPUs (AMD EPYC).", "PBEsol+U DFPT permittivity and Born charges with their ground state (24 atoms, 80 k-points, 320-point k-mesh for the field's response in a reduced basis, spin-polarised): 5.3 min on 16 vCPUs (AMD EPYC).", "phono3py and FourPhonon, phonon Boltzmann transport with three-phonon scattering and randomly sampled four-phonon processes, after a fit of force constants to given forces (24 atoms, 270 three-phonon q-points): 6.9 min on 16 vCPUs (AMD EPYC).", "Together these used 82 vCPU-hours."]}}